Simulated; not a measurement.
{"formula": "TiNi6Ge", "space_group": "P4/mmm", "property": "band gap", "method": {"name": "HSE06, without phonons or spin–orbit coupling", "program": "dft", "known_error": "In our tests HSE06 closed several narrow gaps, of up to 0.3 eV, and an optical one of 0.75 eV. A zero can also be false where the real crystal has a lower symmetry."}, "values": {"band_gap_eV": 0.0}, "structure": {"cell": {"a": 5.02, "c": 3.555}, "sites": [["Ti", "1a", 0, 0, 0], ["Ni", "2f", 0, 0.5, 0], ["Ni", "4k", 0.2501, 0.2501, 0.5], ["Ge", "1c", 0.5, 0.5, 0]], "relaxed_in": "r²SCAN", "starting_structure": "a calculated one from the Alexandria database"}, "ground_state": {"method": "r²SCAN", "program": "dft", "energy_above_hull_meV_per_atom": 20, "band_gap_eV": 0.0, "magnetic_order": "none"}, "run_times": {"this_property": ["HSE06 single point with band energies (8 atoms, 250 k-points, bands at 8 k-points): 32 s on 16 vCPUs (Intel Xeon)."]}}